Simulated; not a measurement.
{"formula": "Na3AlF6", "space_group": "P2_1/c", "property": "the formation energy and the cohesive energy", "method": {"name": "the RPA on formation and cohesion, starting from the crystal as relaxed in r²SCAN", "program": "VASP 6.6.1", "as_run": ["VASP calculated the energy by the RPA, with exact exchange, on r²SCAN's orbitals, for the structure that r²SCAN relaxed, and moved no atom."], "by_quantity": ["formation energy, cohesive energy: RPA"], "in_general": "Exact exchange plus correlation in the random-phase approximation (RPA), on r²SCAN's orbitals, for the relaxed crystal, its elements and most free atoms, without vibrations. It takes metals and magnets. In our tests it missed 41 measured formation enthalpies by 0.05 eV per atom on average, and r²SCAN by 0.07. Twelve light insulators' cohesive energies were 0.1 to 0.4 eV per atom below the measurements in Goldzak et al. (2022). VASP gives the exchange and correlation energies. In a second check, our DFT code repeats them for the crystal and most elements, but no free atom. Our own scripts combine and extrapolate runs with several cutoffs, k-meshes, boxes and frozen cores.", "caveats": ["In our tests the RPA bound most nonmagnetic oxides and fluorides too weakly, usually by under 0.1 eV per atom, and at worst by about 0.2.", "The error is judged from the changes with the k-mesh and from tests against a second program. The cohesive energy's error also has an allowance for the free atoms, which is largest, and partly a guess, for an open d shell. Both errors leave out the RPA's own error.", "The RPA's orbitals, r²SCAN's and not PBEsol's, were chosen here partly because they matched measured energies and volumes slightly better, in tests that may have included this crystal.", "In our tests on seven salts of Na, the RPA's formation energies on r²SCAN's orbitals were lower in VASP than in a second program, by 0.02 to 0.04 eV per atom."]}, "notes": ["VASP calculated the energy by the RPA, with exact exchange, on r²SCAN's orbitals, for the structure that r²SCAN relaxed, and moved no atom.", "The error is judged from the changes with the k-mesh and from tests against a second program. The cohesive energy's error also has an allowance for the free atoms, which is largest, and partly a guess, for an open d shell. Both errors leave out the RPA's own error. Between two forms of one formula the elements cancel, which usually leaves an error of 0.01 to 0.025 eV per atom. The calculations went as far as 18 k-points for Na₃AlF₆."], "values": {"formation_energy_by_the_RPA_in_eV_per_atom": -3.41, "cohesive_energy_by_the_RPA_in_eV_per_atom": 4.46}, "structure": {"cell": {"a": 5.354, "b": 5.585, "c": 9.361, "beta": 124.57}, "sites": [["Na", "2a", 0, 0, 0], ["Na", "4e", 0.2289, 0.0582, 0.7467], ["Al", "2d", 0.5, 0, 0.5], ["F", "4e", 0.1767, 0.1749, 0.4512], ["F", "4e", 0.2687, 0.7307, 0.4333], ["F", "4e", 0.3897, 0.0478, 0.2799]], "relaxed_in": "r²SCAN", "starting_structure": "a measured one from the Crystallography Open Database"}, "notes_on_the_results": {"notes": ["Formation energy by the RPA: −3.41 ± 0.03 eV per atom, from bcc Na (space group Im-3m), fcc Al (space group Fm-3m) and F₂ molecules, whose energies were found beforehand. Solid Na and Al are as r²SCAN+rVV10 relaxed them.", "r²SCAN itself gives a formation energy of −3.403 eV per atom. In our tests the RPA bound most nonmagnetic oxides and fluorides too weakly, usually by under 0.1 eV per atom, and at worst by about 0.2.", "Cohesive energy by the RPA: 4.46 ± 0.05 eV per atom, from free atoms, without zero-point motion. For comparison, it gives 1.00 for bcc Na, 3.22 for fcc Al and 0.72 for F₂ molecules, in eV per atom.", "r²SCAN itself gives a cohesive energy of 4.61 eV per atom. On the same structure as the RPA, exact exchange alone gives 3.4 eV per atom."], "on_the_method": {"uncertainty_of_the_calculation": {"formation energy": "0.03 eV per atom", "cohesive energy": "0.05 eV per atom"}}}, "run_times": {"this_calculation": ["Choice of k-meshes: 3 s on 4 vCPUs (AMD EPYC).", "VASP, r²SCAN ground state, 4 runs (20 atoms): from 35 s (4 k-points) to 5.1 min (6×6×6 k-mesh) on 16 vCPUs, summing to 7.3 min.", "VASP, RPA@r²SCAN total energy with its ground state (20 atoms, 4 k-points, 540 eV cutoff, all bands, 360 eV response cutoff): 1.9 h on 32 vCPUs (AMD EPYC).", "VASP, EXX@r²SCAN energy with its ground state, 2 runs (20 atoms, 4 k-points): 61 to 84 s each on 16 vCPUs.", "VASP, RPA@r²SCAN total energy at reduced cutoffs with its ground state (20 atoms, 4 k-points, 400 eV cutoff, bands to 220 eV, 150 eV response cutoff): 4.2 min on 16 vCPUs (AMD EPYC).", "VASP, RPA@r²SCAN total energy at reduced cutoffs with its ground state, 2 runs (20 atoms, 400 eV cutoff, bands to 220 eV, 150 eV response cutoff): 14 min (2×2×2 k-mesh) and 37 min (18 k-points) on 32 vCPUs.", "Together these used 92 vCPU-hours."]}}